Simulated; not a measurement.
{"formula": "V12FePt3", "space_group": "Pmmm", "property": "magnetic ground state among collinear orders", "method": {"name": "r²SCAN", "program": "dft", "known_error": "On metals of V to Ni other than oxides and halides in our tests, it told rightly whether a magnet has a net moment or is an antiferromagnet in 82 of 96, made strong magnets' net moments 14% too large on average, and gave moments to 13 of 22 that have no magnetic order. Its competing phases and elements may have used any of our builds. Put on one zero, their energies agreed within 0.13 meV per atom in nine of ten, but about one magnetic run in fifty ended in another state."}, "notes": ["The moments are spins alone, and a site's is that within a sphere whose radius is about 0.4 of its atom's shortest bond.", "A label such as V1 counts that element's sites, in the structure's order.", "The values with spin–orbit coupling rest on a further run, with no atom moved and the spins started along c. All the others leave it out.", "r²SCAN puts the magnetic metals Cr, Fe and Co too low in energy beside many of their compounds, so one that has been made can seem unstable, most of all where that element is among its competing phases.", "Plain r²SCAN's moments in the antiferromagnetic metals that we tested were about right where the measured ones are large, but 1 to 2 μB too high where those are about 2 μB or less. Plain r²SCAN also gives moments, small or large, to many metals that have no magnetic order."], "caution": "Some of these results are doubtful; see the notes after them.", "values": {"magnetic_order": "antiferromagnetic", "kind_of_order_is_decided_in_this_method": true, "net_moment_μB_per_formula_unit": 0.0, "site_moments_μB": {"V1": [0.26, -0.26], "V3": [0.43, -0.43], "V4": [0.73, -0.73], "V5": [0.09, -0.09], "Fe": [1.93, -1.93]}, "with_spin_orbit": {"sizes_of_spin_moments_μB": {"V": {"from": 0.01, "to": 0.66}, "Fe": 1.93}}, "without_it_on_the_same_k_points": {"sizes_of_spin_moments_μB": {"V": {"from": 0.0, "to": 0.7}, "Fe": 1.93}}, "list_of_orders": [{"order": "the ground state's order (spins opposed in all of the V4–V4 pairs at 2.38 Å)", "energy_meV_per_magnetic_atom": -11.3}, {"order": "parallel spins on Fe (no moment on V)", "energy_meV_per_magnetic_atom": 0}, {"order": "no moments", "energy_meV_per_magnetic_atom": 34}]}, "structure": {"cell": {"a": 4.753, "b": 4.759, "c": 9.516}, "sites": [["V", "2m", 0, 0.255, 0], ["V", "2n", 0, 0.2512, 0.5], ["V", "2s", 0.5, 0, 0.1211], ["V", "2s", 0.5, 0, 0.3738], ["V", "4x", 0.2529, 0.5, 0.244], ["Fe", "1f", 0.5, 0.5, 0], ["Pt", "1h", 0.5, 0.5, 0.5], ["Pt", "2q", 0, 0, 0.2492]], "relaxed_in": "r²SCAN", "starting_structure": "a guess, made by putting other elements into another crystal's structure, and relaxing or resizing it with learned potentials"}, "ground_state": {"method": "r²SCAN", "program": "dft", "energy_above_hull_meV_per_atom": 20}, "notes_on_the_results": {"notes": ["By their coarse meshes of k-points, the list's energies can be several meV off.", "Spins are opposed in all of the V4–V4 pairs at 2.40 Å. The spins form (001) layers 2.4 to 3.6 Å apart, three up and three down.", "This is the lowest state found from 22 collinear starts. The list's distances and energies, per magnetic atom, are from rougher runs with fewer k-points, on the structure relaxed from parallel spins. With the two compared states relaxed and with the full k-points, this state lies 11.6 meV per magnetic atom below the state whose large Fe spins are parallel. The atoms that count as magnetic here are 1/6 of the V and all of the Fe."]}}